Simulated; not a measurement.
{"formula": "Ca2PtZn2", "space_group": "C2/c", "property": "electric field gradients and quadrupole couplings", "method": {"name": "r²SCAN", "program": "dft", "known_error": "These runs use's own PAW data, which differ from the ground state's."}, "notes": ["The gradients are for atoms at rest. Vzz is the tensor's principal value of largest size. A coupling is the size of eQVzz/h, for the isotope's tabulated quadrupole moment Q (Stone, IAEA, INDC(NDS)-0833, 2021).", "Spin–orbit coupling is left out, which can move the gradients at and beside Pt. In our tests it moved some heavy elements' by next to nothing, and Bi's in Bi₂Se₃ by over half.", "We haven't compared a gradient at Pt with measurement, so the known error doesn't cover it."], "caution": "Some of these results are doubtful; see the notes after them.", "values": {"sites": {"Ca": {"Vzz_1e21_V_per_m2": 1.0, "asymmetry": 0.7, "isotope": "43Ca", "quadrupole_coupling_size_MHz": 0.986, "highest_NQR_line_MHz": 0.2}, "Pt": {"Vzz_1e21_V_per_m2": 3.33, "asymmetry": 0.93, "Vzz_axis": "along b"}, "Zn": {"Vzz_1e21_V_per_m2": 7.63, "asymmetry": 0.49, "isotope": "67Zn", "quadrupole_coupling_size_MHz": 22.5, "highest_NQR_line_MHz": 6.47}}}, "structure": {"cell": {"a": 9.976, "b": 5.854, "c": 7.643, "beta": 104.48}, "sites": [["Ca", "8f", 0.1531, 0.108, 0.1488], ["Pt", "4e", 0, 0.6706, 0.25], ["Zn", "8f", 0.1186, 0.3846, 0.4933]], "relaxed_in": "r²SCAN", "starting_structure": "a calculated one from the Alexandria database"}, "ground_state": {"method": "r²SCAN", "program": "dft", "energy_above_hull_meV_per_atom": 42, "magnetic_order": "none"}, "notes_on_the_results": {"notes": ["By Löwdin's projections in the DFT code, Pt's d orbitals hold 9.27 electrons, and dxy + dx²−y² − (dxz + dyz)/2 − dz² is −0.02, with z along the axis of Vzz. These counts move charge from anions to cations, so they compare only between sites with like neighbours, and to about 0.03 electron. A positive imbalance makes Vzz more positive, but uneven p orbitals, which aren't counted, often outweigh it.", "The gradient at Pt is what is left of large parts that cancel.", "At Ca and Zn, a coarser mesh of k-points may change the gradient by up to a quarter, or by 0.04 × 10²¹ V/m² where it is small.", "Where the asymmetry is near 1, Vzz's sign and axis say little.", "The remaining notes are on the crystal's structure and ground state.", "Another structure of this formula, one from Alexandria in space group C2/m, lies 17 meV per atom below the crystal."]}, "run_times": {"this_property": ["r²SCAN single point with electric field gradients (10 atoms, 1,764 k-points): 46 s on 16 vCPUs (Intel Xeon).", "r²SCAN single point with electric field gradients on a coarser k-mesh as a check (10 atoms, 972 k-points): 76 s on 4 vCPUs (Intel Xeon).", "r²SCAN single point (10 atoms, 400 k-points): 16 s on 16 vCPUs (AMD EPYC).", "Together these used 22 vCPU-minutes."]}}